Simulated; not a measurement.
{"step": "Ru(EtCp)(dmpd)* → Ru(dmpd)* + (EtCp)*", "covered_by": "O*, 10 in the cell, or 5.9 a nm²", "abbreviations": {"dmpd": "2,4-dimethylpentadienyl, C7H11", "EtCp": "ethylcyclopentadienyl, C7H9"}, "face": "Ru(10-15)", "about": "Part of a network of reactions for the thermal atomic layer deposition of Ru on itself. The slab was cut from the crystal at rev-vdW-DF2's lattice (a = 2.711, c = 4.276 Å), and is 7.2 Å thick, with its lowest 50% of atoms held. It has narrow (0001) terraces, between steps of both close-packed sorts. In rev-vdW-DF2's tests of this slab with Cl, CO and an adatom, a finer k-mesh than the energies' moved an energy of adsorption by up to 0.01 eV (0.6%), a wider cell (where the site was the same) by 0.01 eV (0.6%), and more held layers by 0.13 eV (7.0%), where the percentages are of those energies' mean size.", "method": "Plane-wave PAW DFT in our DFT code. rev-vdW-DF2 made the structures and vibrations, from starts that learned potentials proposed, and r²SCAN+rVV10, optB88-vdW and RPBE are single points on those structures. optB88-vdW is close kin to rev-vdW-DF2, so their agreement shows little. RPBE has no dispersion, so it binds large fragments too weakly, to the slab and to each other. A star marks what is adsorbed. Energies are electronic, with no zero-point energy unless they say so. PET-MAD ran with D3 dispersion. The slab is Ru100, with its lowest 50 atoms held, in a cell of 1.69 nm² by 25 Å, with a dipole correction. Its k-mesh is 2×2 shifted for structures and 2×2 shifted for energies, which are extrapolated from a Gaussian smearing of 0.2 eV. Each energy had a search for lower electronic states. rev-vdW-DF2's also tested for a magnet, and the other methods have spin only where it found one. In a bond or a structure the slab's atoms are marked (s) and the layer's (l), and z is from the slab's highest atom under the layer alone. Atoms count as bonded within 1.22 times the sum of their covalent radii plus 0.1 Å, and hollows of different stacking aren't told apart. Wavenumbers are with the slab held still, so by the reduced mass the stretch of a bond to one of its atoms is too low, by up to about half where that atom is much the lighter. The layer is held still too, so the stretch of a heavy atom's bond to one of its light atoms can be several times too low. The layer's copies are spectators, and whatever the equation names is added to them. Every structure has that same count, which stay whole on the slab but are arranged anew, and its energy is taken against the layer alone, as its own search arranged it, which needn't be the lowest way. What is added can squeeze the spectators into the rest of a small cell, which can cost more than on a wide face at this coverage. Only a metal atom that is added, bare or in a complex, may bond to spectators, and not if one of its ligands is their like. Any other bond to one counts as another species, and so as another step. Whether such a layer would form, or last at a process's temperature, isn't tested here. Each reactant and product is at its lowest found, in a cell of its own with the whole layer. But Ru(EtCp)(dmpd)* was sought by landing the free molecule, so a lower form may lie behind a barrier. A path may pass through such a form, and the values still count from the given one.", "the_layer_alone_in_rev-vdW-DF2": {"copies_by_their_bonds": {"O to 3 Ru": 8, "O to 2 Ru": 2}}, "search": "The learned potential PET-MAD began 32 scans, tried tops in 112 further arrangements of the spectators, and refined the lowest. Another search began from a low pose of Ru(EtCp)(dmpd)* that DFT had relaxed. DFT tried only the lowest few paths, and a lower one may exist. Moves between sites, of the spectators too, are taken to be faster than the step.", "known_errors": ["Against 15 barriers of small molecules on Ru, Rh, Ir and NiAl, derived from measurements (three are those of functionals that match molecular beams, one of them RPBE), the mean absolute error was 0.41 eV (46% of the mean size) in rev-vdW-DF2, 0.50 (55%) in r²SCAN+rVV10, 0.35 (39%) in optB88-vdW and 0.16 (18%) in RPBE. On average rev-vdW-DF2 put the 7 from the gas 0.56 eV (77%) too low, the 5 splittings on the surface 0.29 eV (31%) too low and the 3 recombinations 0.28 eV (22%) too high. In rev-vdW-DF2, 29 differences between them of over 0.2 eV (0.87 on average) were 58% off, and 86% had the right sign. So rev-vdW-DF2 missed our pass mark (0.2 eV and 25%, with differences under 50% off and 85% right in sign). RPBE met it. Trends between faces are barely tested. No measured case had a halogen, a precursor or a large ligand, or was on Mo or a silicide.", "In all 26 whole reactions that were checked against tabulated enthalpies (of metal halides, carbonyls and RuO₄), all four methods put the way from the gaseous precursor to the film too far uphill, by a mean 1.6 to 1.9 eV a molecule (47% to 57% of the mean size). Their spread doesn't show this error, and how it's shared among the steps is unknown.", "That check is of clean faces. Among spectators only two values were checked, water's binding among O on Ru and CO's barrier to burning among O on Rh (with 0.44 of a layer, against the measured 0.5), and the mean absolute error was 0.18 eV (20% of the mean size) in rev-vdW-DF2, 0.33 (37%) in r²SCAN+rVV10, 0.18 (21%) in optB88-vdW and 0.27 (30%) in RPBE. These are too few for a pass.", "A lower arrangement may exist. A fragment that is no step's reactant has seldom had such a start.", "Of 161 random states and tops on covered faces, a search twice as long from another seed found one lower by over 0.1 eV for 29 (18%), by 1.12 eV at most, and only a higher one for 25. It found one for 1 of the 2 that had none.", "In 14 random cases with no spin in the narrower cells, VASP's r²SCAN+rVV10 gave the saddles' heights over their two ends within 0.008 eV of this program's on average (1.0% of their mean size), and 0.04 eV at worst."], "outcome": "The top is a saddle that was converged on DFT's forces, with a negative curvature along its mode. DFT relaxations from its two sides gave the structures before and after it. Those could stop at 0.05 eV/Å, so either may be a shelf and no true minimum.", "top_above_the_reactants_eV": {"covered": {"r²SCAN+rVV10": 2.63, "optB88-vdW": 2.35, "RPBE": 2.26}}, "top_above_the_free_molecule_eV": {"covered": {"r²SCAN+rVV10": -0.85, "optB88-vdW": -1.01, "RPBE": 1.9, "signs": "differ, but only by RPBE's"}}, "entrance": "PET-MAD pressed the molecule through the layer onto the slab and lifted it off in several ways, and DFT relaxed only the highest point of the lowest one or two, with the height of its centre held and springs that keep its bonds from stretching far, which can raise it. A point whose layer then moved by over 0.8 Å is passed over, so the easiest way in may be lower. It lay 2.6 Å from the slab, and at -0.72 eV against the free molecule in rev-vdW-DF2. So no clear barrier over the gas was seen, but the potential may hide one further in.", "rates": {"about": "By transition-state theory, at kT/h over the highest in free energy of the top and the two sides, with no tunnelling, diffusion or count of equivalent paths. Where two fragments meet, a constant is per site, and is to be multiplied by both coverages. The adsorbate's atoms vibrate harmonically on a rigid slab, with imaginary modes and those under 50 cm⁻¹ raised to that, which understates the entropy of what is loosely bound. They leave out the layer's own vibrations and the entropy of its arrangements. The products apart have no energy here, so no rise to them is counted.", "°C": [200, 300, 400], "forward": {"rev-vdW-DF2_zero_point_change_to_the_top_eV": -0.11, "rev-vdW-DF2_prefactor_over_the_top_at_300_°C_per_s": "3.5e+13", "log10_rate_constant_per_s": {"rev-vdW-DF2": [-11.5, -7.1, -3.9], "r²SCAN+rVV10": [-13.3, -8.6, -5.2], "optB88-vdW": [-10.4, -6.1, -3.2], "RPBE": [-9.4, -5.4, -2.5], "range": [3.9, 3.2, 2.7], "range_without_RPBE": [2.9, 2.5, 2.0]}}, "from_the_gas": {"about": "Of an ideal gas that is trapped at every collision, and then either leaves or takes this step, on 15 sites a nm². It assumes a free way to where the path begins, which may be a ready hole in the layer, so the real chance may be orders of magnitude lower.", "collisions_per_site_and_s_at_10_Pa": [4700.0, 4300.0, 4000.0], "log10_chance_per_collision_if_the_way_in_is_free": {"rev-vdW-DF2": [0.0, 0.0, -0.1], "r²SCAN+rVV10": [0.0, 0.0, 0.0], "optB88-vdW": [0.0, 0.0, 0.0], "RPBE": [-24.6, -21.1, -18.6], "range": [24.6, 21.1, 18.6], "range_without_RPBE": [0.0, 0.0, 0.1]}}}, "in_rev-vdW-DF2": {"apart": {"Ru(EtCp)(dmpd)*": "Ru to 3 Ru; C to 1 Ru (×4)"}, "along_the_path": {"before": {"eV_against_the_top_on_the_structures_mesh": -1.5, "parting_Ru1–C34_Å": 2.2, "bonded": "Ru to 3 Ru; C to 1 Ru (×3)"}, "top": {"eV_against_the_top_on_the_structures_mesh": 0.0, "parting_Ru1–C34_Å": 2.81, "bonded": "Ru to 4 Ru; C to 1 Ru (×3); C to 2 Ru"}, "after": {"eV_against_the_top_on_the_structures_mesh": -0.24, "parting_Ru1–C34_Å": 3.58, "bonded": "Ru to 3 Ru; C to 1 Ru (×3); C to 2 Ru"}}, "at_the_top": {"bonds_to_the_slab_Å": {"Ru1–Ru(s)": [2.44, 2.57, 2.96, 3.08], "C2–Ru(s)": [2.2], "C13–Ru(s)": [2.13, 2.54], "C32–Ru(s)": [2.34], "C34–Ru(s)": [2.29]}, "own_bonds_Å": {"C2–C5": 1.44, "C5–C6": 1.51, "Ru1–C10": 2.15, "C5–C10": 1.43, "Ru1–C12": 2.18, "C10–C12": 1.45, "C12–C13": 1.48, "C12–C16": 1.51, "C20–C24": 1.54, "C24–C27": 1.49, "C27–C28": 1.41, "C28–C30": 1.39, "C30–C32": 1.44, "C27–C34": 1.44, "C32–C34": 1.48}, "bader_charge_e": -0.06, "bader_charges_e": {"Ru1": 0.29, "C2": -0.15, "C5": -0.02, "C6": 0.03, "C10": -0.12, "C12": -0.06, "C13": -0.21, "C16": 0.01, "C20": 0.04, "C24": 0.05, "C27": -0.01, "C28": -0.03, "C30": -0.03, "C32": -0.19, "C34": -0.21}, "work_function_eV": {"the_layer_alone": 5.87, "with_it": 4.6}, "wavenumbers_cm-1": "80i 24 46 56 77 82 90 101 104 129 139 160 170 178 183 190 206 217 238 266 327 331 344 363 382 390 414 453 494 542 570 578 586 588 669 676 694 700 767 780 783 807 818 845 879 892 895 948 952 959 960 981 986 1000 1001 1024 1037 1042 1059 1065 1140 1158 1199 1225 1228 1276 1285 1288 1326 1327 1351 1353 1357 1361 1409 1414 1425 1432 1432 1434 1435 1442 1444 1447 1464 2653 2802 2827 2903 2914 2929 2938 2975 2982 2998 3000 3001 3008 3012 3014 3022 3049 3096 3112 3162", "to_the_nearest_spectators_Å": ["H25–O(l) 2.26", "H18–O(l) 2.48", "C32–O(l) 2.71"]}}, "notes": ["On the clean face, the Ru–C distance is already 2.60 Å in the minimum before the saddle, which is past what counts as a bond. ", "Where a top lies below the reactants or the products, the barrier is only the rise to the higher of those."], "run_times": ["a search for a fragment's layers with the learned potential PET-MAD (140 atoms): 4,876 s on 16 vCPUs (AMD EPYC).", "anneals by molecular dynamics, and relaxations with a learned potential, and not DFT (110 atoms): 48 s on one shared H100.", "relaxations with a learned potential, and not DFT (110 atoms): 1 s on one shared H100.", "rev-vdW-DF2 relaxation of a slab in our DFT code, 5 runs (110 atoms): 116 to 188 s each on 16 vCPUs (AMD EPYC, Intel Xeon).", "rev-vdW-DF2 single point on a slab in our DFT code, with a search for lower electronic states, 4 runs (110 to 145 atoms): 81 to 1,042 s each on 16 vCPUs (AMD EPYC, Intel Xeon).", "a search for a fragment's poses with the learned potential PET-MAD (135 atoms): 2,777 s on 16 vCPUs (AMD EPYC).", "a search for a step's saddles with the learned potential PET-MAD, 4 runs (135 to 145 atoms): 2,717 to 6,701 s each on 16 vCPUs (AMD EPYC, AMD EPYC 9755).", "a search for a fragment's poses among spectators with the learned potential PET-MAD (145 atoms): 1,449 s on 16 vCPUs (AMD EPYC).", "rev-vdW-DF2 search for a saddle and its ends in our DFT code, with the learned potential PET-MAD choosing the steps, 3 runs (145 atoms): 4,172 to 9,868 s each on 16 vCPUs (AMD EPYC, AMD EPYC 9755).", "r²SCAN+rVV10 single point on a slab in our DFT code, with a search for lower electronic states, 2 runs (110 to 145 atoms): 335 to 496 s each on 16 vCPUs (AMD EPYC, Intel Xeon).", "optB88-vdW single point on a slab in our DFT code, with a search for lower electronic states, 2 runs (110 to 145 atoms): 96 to 148 s each on 16 vCPUs (AMD EPYC, Intel Xeon).", "RPBE single point on a slab in our DFT code, with a search for lower electronic states, 2 runs (110 to 145 atoms): 45 to 61 s each on 16 vCPUs (AMD EPYC).", "rev-vdW-DF2 force constants of an adsorbate by finite differences in our DFT code, 6 runs (145 atoms): 1,577 to 6,294 s each on 16 vCPUs (AMD EPYC, Intel Xeon)."]}